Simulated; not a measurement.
{"formula": "SrZrGe2O7", "space_group": "C2", "property": "Seebeck coefficient against doping and temperature", "of": {"carriers": "holes"}, "method": {"name": "Boltzmann equation at a constant relaxation time, on r²SCAN's bands with spin–orbit coupling", "program": "The DFT code and BoltzTraP2 26.3.1", "known_error": "In our only tests with gaps over 1 eV in r²SCAN, on three oxides and TiCoSb, whose gaps reach 2.2 eV, it fell short of all 14 measured coefficients, typically by a third."}, "notes": ["BoltzTraP2 interpolated the bands from 186 k-points that symmetry leaves distinct, and misses further points near the edges by about 1 meV.", "Each mass is that of one parabolic band with as many holes and the same conductivity or Seebeck coefficient.", "The values without an axis are for grains of all orientations side by side. In so low a symmetry the axes are the conductivity's principal ones, which are found anew at each doping and temperature.", "While one sign of carrier conducts, the coefficient depends on how the relaxation time changes with energy, and not on its length. The second set of values has scattering in proportion to the density of states, which in doped crystals missed measurements by more, nearly always falling short, and sometimes had the wrong sign.", "Doping only moves the Fermi level in the static crystal's bands, which is crude at 10²¹ per cm³. Phonon drag and polarons are left out, and whether the crystal can be so doped or so heated isn't calculated.", "The remaining notes are on the crystal's structure and ground state.", "The gap in r²SCAN is typically 20 to 30% too narrow, by our tests."], "caution": "Some of these results are doubtful; see the notes after them.", "structure": {"cell": {"a": 7.211, "b": 8.888, "c": 4.859, "beta": 100.09}, "sites": [["Sr", "2a", 0, 0, 0], ["Zr", "2a", 0, 0.5952, 0], ["Ge", "4c", 0.2166, 0.2725, 0.4275], ["O", "2b", 0, 0.1961, 0.5], ["O", "4c", 0.1225, 0.7788, 0.2642], ["O", "4c", 0.1776, 0.4395, 0.2353], ["O", "4c", 0.2182, 0.6301, 0.7848]], "relaxed_in": "r²SCAN", "starting_structure": "a calculated one from the Open Quantum Materials Database"}, "values": {"net_doping_per_cm3": [1e+18, 1e+19, 1e+20, 1e+21], "seebeck_coefficient_microvolt_per_K": {"300 K": [679, 482, 288, 128], "600 K": [782, 583, 386, 196], "900 K": [828, 630, 432, 236]}, "seebeck_coefficient_with_scattering_by_density_of_states_microvolt_per_K": {"300 K": [602, 404, 210, 42], "600 K": [706, 508, 310, 122], "900 K": [766, 568, 370, 177]}, "seebeck_coefficient_by_axis_microvolt_per_K": {"best conducting": {"300 K": [670, 473, 279, 118], "600 K": [767, 569, 371, 180], "900 K": [809, 610, 412, 215]}, "second": {"300 K": [692, 494, 300, 133], "600 K": [800, 601, 404, 215], "900 K": [852, 654, 456, 261]}, "third": {"300 K": [722, 524, 331, 172], "600 K": [824, 626, 428, 235], "900 K": [864, 666, 468, 271]}}, "conductivity_over_relaxation_time_1e18_per_ohm_m_s": {"300 K": [0.0084, 0.083, 0.81, 6.3], "600 K": [0.0047, 0.047, 0.47, 4.1], "900 K": [0.0031, 0.031, 0.31, 2.9]}, "conductivity_over_relaxation_time_by_axis_1e18_per_ohm_m_s": {"best conducting": {"300 K": [0.018, 0.18, 1.7, 13], "600 K": [0.0092, 0.092, 0.9, 7.7], "900 K": [0.0056, 0.056, 0.55, 5.0]}, "second": {"300 K": [0.0049, 0.049, 0.48, 3.8], "600 K": [0.0031, 0.031, 0.31, 2.7], "900 K": [0.0023, 0.023, 0.23, 2.1]}, "third": {"300 K": [0.0023, 0.023, 0.23, 2.2], "600 K": [0.0019, 0.019, 0.19, 1.8], "900 K": [0.0015, 0.015, 0.15, 1.4]}}, "fermi_level_below_the_valence_band_top_eV": {"300 K": [-0.14, -0.08, -0.02, 0.06], "600 K": [-0.36, -0.24, -0.12, 0.01], "900 K": [-0.6, -0.42, -0.24, -0.06]}, "conductivity_mass_in_electron_masses": {"300 K": [3.4, 3.4, 3.5, 4.5], "600 K": [5.9, 6.0, 6.0, 6.9], "900 K": [9.0, 9.0, 9.1, 9.9]}, "seebeck_mass_in_electron_masses": {"300 K": [4.2, 4.2, 4.3, 4.9], "600 K": [4.7, 4.7, 4.7, 4.6], "900 K": [4.5, 4.5, 4.4, 4.3]}, "highest_power_factor_over_relaxation_time_1e10_W_per_m_K2_s": {"300 K": 10, "600 K": 16, "900 K": 16}, "doping_at_that_power_factor_per_cm3": {"300 K": 7e+20, "600 K": 1e+21, "900 K": 1e+21}, "seebeck_coefficient_at_that_power_factor_microvolt_per_K": {"300 K": 145, "600 K": 196, "900 K": 236}, "gap_of_these_bands_eV": 4.67}, "ground_state": {"method": "r²SCAN", "program": "dft", "energy_above_hull_meV_per_atom": 12, "magnetic_order": "none"}, "notes_on_the_results": {"notes": ["The bands have a gap of 4.67 eV, against a gap of 4.67 eV without spin–orbit coupling.", "Within 0.3 eV of their top, the valence bands have maxima at Γ (one valley), at a point near k = (0.83, 0, −0.33) (2 valleys, 0.19 eV lower) and at a point near k = (0.19, 0, −0.19) (2 valleys, 0.24 eV lower). Here k is in the reciprocal axes of the conventional cell. Valleys with a barrier of under 15 meV between them count as one.", "The highest power factor is sought among the dopings of 10¹⁷ to 10²¹ per cm³ that give the coefficient the carriers' own sign, and leave the Fermi level within 0.5 eV of the gap. At 600 and 900 K it is still rising at one of those limits."]}, "run_times": {"this_property": ["r²SCAN+SOC single point with band energies, 3 runs (11 atoms, 64 k-points): from 16 s (bands at 89 k-points) to 27 s (bands at 81 k-points) on 16 vCPUs (AMD EPYC), summing to 59 s.", "BoltzTraP2, band interpolation and Boltzmann transport (11 atoms, 22 bands, 186 irreducible k-points): 11 s on 4 vCPUs (AMD EPYC).", "BoltzTraP2, band interpolation and search for valleys (11 atoms, 22 bands, 186 irreducible k-points): 4 s on 4 vCPUs (AMD EPYC).", "Together these used 17 vCPU-minutes."]}}